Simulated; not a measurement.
{"formula": "K2AgInF6", "space_group": "R-3", "property": "refractive index and optical absorption", "method": {"name": "r²SCAN by independent particles, moved to HSE06's gap, without excitons, local fields, phonons or spin–orbit coupling", "program": "dft", "known_error": "In our tests on 54 crystals with direct gaps over 1.2 eV, it missed the refractive index measured below the gap by 3% on average, while Abbe numbers were about a quarter too high, and absorption near the edge was often only half the measured."}, "notes": ["The onsets share the error of HSE06's gap. In our tests on 80 compounds of Cu or Ag, HSE06 missed the measured gap by 0.35 eV on average, and was usually too narrow.", "The remaining notes are on the crystal's structure and ground state.", "r²SCAN puts Cu's and Ag's filled d levels too high, so such a compound's gap is typically 1 to 2 eV too narrow, and can close."], "caution": "Some of these results are doubtful; see the notes after them.", "structure": {"cell": {"a": 6.299, "c": 14.547}, "sites": [["K", "6c", 0, 0, 0.2542], ["Ag", "3a", 0, 0, 0], ["In", "3b", 0, 0, 0.5], ["F", "18f", 0.0362, 0.4354, 0.2487]], "relaxed_in": "r²SCAN", "starting_structure": "a calculated one from the Open Quantum Materials Database"}, "values": {"refractive_index_at_long_wavelengths": 1.49, "electronic_permittivity": 2.21, "refractive_index_at_589_nm": 1.5, "birefringence_at_long_wavelengths": 0.004, "birefringence_at_589_nm": 0.004, "abbe_number": 58, "onset_of_direct_absorption_at_1_per_μm_eV": 4.7, "onset_above_band_gap_eV": 0.74, "onset_of_direct_absorption_at_10_per_μm_eV": 7.15, "direct_absorption_at_589_nm_per_μm": 0, "efficiency_of_an_ideal_solar_cell_0.5_μm_thick_by_direct_absorption_percent": 0.0}, "ground_state": {"method": "r²SCAN", "program": "dft", "energy_above_hull_meV_per_atom": 14, "magnetic_order": "none"}, "notes_on_the_results": {"notes": ["Every transition is moved up by 1.43 eV, which makes the least direct gap 3.96 eV, as in HSE06. That is also its band gap.", "The transition across r²SCAN's least direct gap, at Γ, is forbidden or nearly so: its Kane energy 2|p|²/m is under 0.01 eV. No transition at that point up to 3.0 eV higher has a mean Kane energy of 1 eV.", "Direct absorption that is under 1 per μm, but can still matter in a thick piece, begins at the least direct gap of 3.96 eV.", "The polarisations' onsets lie close together: their spread, from where one reaches 1 per μm to where all do, is 0.05 eV.", "Up to 11 eV, the mean ε₂, smoothed by 0.1 eV, has a peak of 1.4 at 9.6 eV.", "Spin–orbit coupling, which is left out, narrows the band gap by 0.08 eV, and may move the onsets by as much."]}, "run_times": {"this_property": ["HSE06 single point (10 atoms, 4×4×4 k-mesh): 9 s on 16 vCPUs (Intel Xeon).", "r²SCAN single point with independent-particle optics (10 atoms, 98 k-points, 81 bands, k·p interpolation between the k-points): 43 s on 4 vCPUs (Intel Xeon).", "r²SCAN single point with independent-particle optics (10 atoms, 98 k-points, 1 k-point for the optics, 18 empty bands): 13 s on 4 vCPUs (Intel Xeon).", "Together these used 6.1 vCPU-minutes."]}}